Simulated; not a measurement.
{"formula": "Cs4Fe2O5", "space_group": "C2/c", "property": "band gap", "method": {"name": "HSE06, without phonons or spin–orbit coupling", "program": "dft", "known_error": "In our tests on 44 magnetic insulators of 3d metals, HSE06 missed the measured gap, mostly an edge of absorption, by 0.7 eV on average, and was usually too wide."}, "notes": ["Excitations within a partly filled d shell can absorb light far below this gap.", "Coordinates of k are in the reciprocal axes of the conventional cell.", "The remaining notes are on the crystal's structure and ground state.", "r²SCAN+U can choose the wrong magnetic order, or give one to a crystal that really has none."], "caution": "The crystal's structure or ground state is in some doubt; see the notes after the results.", "values": {"band_gap_eV": 3.89, "gap_type": "indirect, but nearly direct", "valence_top_at": "zone-boundary point k = (0.5, 0.5, −0.5)", "conduction_bottom_at": "Γ", "least_direct_gap_eV": 3.92, "least_direct_gap_at": "Γ", "sizes_of_the_largest_moments_within_atomic_spheres_μB": {"Fe": 3.66, "O": 0.24}}, "structure": {"cell": {"a": 7.454, "b": 18.169, "c": 7.689, "beta": 107.13}, "sites": [["Cs", "4e", 0, 0.0183, 0.25], ["Cs", "4e", 0, 0.4661, 0.25], ["Cs", "8f", 0.1542, 0.3214, 0.614], ["Fe", "8f", 0.1487, 0.1585, 0.9006], ["O", "4c", 0.25, 0.25, 0], ["O", "8f", 0.1204, 0.1526, 0.6422], ["O", "8f", 0.2224, 0.4186, 0.9682]], "relaxed_in": "r²SCAN+U (U = 2.5 eV on Fe)", "starting_structure": "a calculated one from the Materials Project"}, "ground_state": {"method": "r²SCAN+U", "program": "dft", "energy_above_hull_meV_per_atom": 0, "band_gap_eV": 2.97, "magnetic_order": "antiferromagnetic"}, "notes_on_the_results": {"notes": ["The remaining notes are on the crystal's structure and ground state.", "Learned potentials relaxed some other structures of this formula and put them higher, and DFT didn't calculate them, so one may still be lower."]}, "run_times": {"this_property": ["HSE06 single point with band energies (22 atoms, 20 k-points, bands at 4 k-points, spin-polarised): 2.4 min on 16 vCPUs (AMD EPYC)."]}}